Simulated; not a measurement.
{"formula": "LiGdCl4", "space_group": "I4_1/a", "property": "dielectric response", "method": {"name": "r²SCAN finite displacements for the vibrations and the Born charges, by forces and Berry phases, and HSE06 perturbation theory for the electronic permittivity, at 0 K, in its magnetic order", "program": "dft", "known_error": "In our tests of this method on magnetic insulators in which HSE06 gave a value, most of them with a U, the electronic permittivity was typically 5% from the measured one (12 crystals, whose mean errors reached 10%), and the static one typically 7% (15, many measured at room temperature, whose mean errors reached 21%)."}, "notes": ["Perturbation theory here doesn't take r²SCAN with spin, so the electronic permittivity is HSE06's, on the same structure.", "The indices and the reflectance, at normal incidence, hold well below the gap and above the vibrations, and the polarisability is by Clausius and Mossotti's relation. A single permittivity is a mean over directions, and the single index and the reflectance follow from the mean electronic permittivity. The principal indices are listed lowest first, and the birefringence is their spread.", "Tensors have x along a and y in the plane of a and b, and a Born tensor is that of the atom at its site's listed position, with a row for each direction of the field.", "The listed frequencies are harmonic, at Γ and transverse, with each degenerate set given once. Stability away from Γ wasn't calculated.", "The remaining notes are on the crystal's structure and ground state.", "The gap of a halide in r²SCAN is typically 25 to 35% too narrow, by our tests.", "r²SCAN can choose the wrong magnetic order, or give one to a crystal that really has none."], "caution": "The crystal's structure or ground state is in some doubt; see the notes after the results.", "structure": {"origin_choice": 2, "cell": {"a": 6.465, "c": 13.201}, "sites": [["Li", "4a", 0, 0.25, 0.125], ["Gd", "4b", 0, 0.25, 0.625], ["Cl", "16f", 0.1702, 0.0322, 0.7952]], "relaxed_in": "r²SCAN", "starting_structure": "a measured one from the Crystallography Open Database"}, "values": {"static_permittivity": 9.3, "electronic_permittivity": 3.18, "ionic_permittivity": 6.12, "refractive_index": 1.78, "principal_refractive_indices": [1.77, 1.77, 1.81], "birefringence": 0.04, "reflectance_below_the_gap": 0.079, "electronic_polarisability_Å3_per_formula_unit": 13.9, "static_permittivity_tensor": [[9.04, 0, 0], [0, 9.04, 0], [0, 0, 9.81]], "electronic_permittivity_tensor": [[3.13, 0, 0], [0, 3.13, 0], [0, 0, 3.27]], "born_charges_e": [{"site": "Li", "mean": 1.19, "tensor": [[1.32, 0.01, 0], [-0.01, 1.32, 0], [0, 0, 0.95]]}, {"site": "Gd", "mean": 3.8, "tensor": [[3.62, 0, 0], [0, 3.62, 0], [0, 0, 4.17]]}, {"site": "Cl", "mean": -1.25, "tensor": [[-1.38, -0.26, -0.51], [-0.26, -1.08, 0.22], [-0.46, 0.17, -1.28]]}], "infrared_active_frequencies_cm-1": [80, 107, 127, 162, 187, 209, 257, 335], "permittivity_that_each_adds": [1.87, 1.06, 0.46, 0.8, 0.64, 0.4, 0.26, 0.64], "other_optical_frequencies_cm-1": [86, 89, 99, 108, 123, 133, 139, 186, 199, 209, 216, 223, 254, 254, 291, 346], "highest_polar_longitudinal_frequency_cm-1": 394}, "ground_state": {"method": "r²SCAN", "program": "dft", "energy_above_hull_meV_per_atom": 1, "magnetic_order": "ferromagnetic", "kind_of_order_is_decided_in_this_method": false}, "notes_on_the_results": {"notes": ["Of the 6.12 that the ions add to the mean permittivity, 1.87 comes from the vibration at 80 cm⁻¹ (kinetic energy 86% Cl and 12% Gd), 1.06 from that at 107 cm⁻¹ (81% Cl and 17% Gd) and 0.80 from that at 162 cm⁻¹ (76% Cl and 20% Gd). The polar vibrations' mean frequency, weighted by what each adds and taken over inverse squares, is 113 cm⁻¹.", "The lowest optical vibration's kinetic energy is 86% Cl and 12% Gd, and the highest one's 81% Li and 19% Cl.", "The structure's symmetry forbids piezoelectricity.", "For comparison, the crystal was relaxed again and calculated wholly in PBEsol. Its volume there is 3.0% smaller. Its gap on the k-mesh is then 2.33 eV. That gives a mean electronic permittivity of 3.67 and a static one of 10.0, with the lowest vibration at 75 cm⁻¹. That relaxation, and any run in PBEsol with phonons or Berry phases, count in this record's times, but not in its values.", "The remaining notes are on the crystal's structure and ground state.", "Learned potentials relaxed some other structures of this formula and put them higher, and DFT didn't calculate them, so one may still be lower.", "The magnetic order is undecided, since the lowest states are too close to rank with confidence."]}, "run_times": {"this_property": ["r²SCAN finite-difference Γ-point phonons with their ground state (12 atoms, 32 k-points, spin-polarised): 74 s on 16 vCPUs (AMD EPYC).", "r²SCAN single point with Berry-phase polarisation, 3 runs (12 atoms, 4×4×4 k-mesh, spin-polarised): 13 to 83 s each on 4 vCPUs, summing to 2.0 min.", "r²SCAN single point with Berry-phase polarisation, 8 runs (12 atoms, 4×4×4 k-mesh, spin-polarised): 12 to 19 s each on 16 vCPUs (AMD EPYC), summing to 1.9 min.", "HSE06 single point (12 atoms, 16 k-points, spin-polarised): 20 s on 16 vCPUs (AMD EPYC).", "HSE06 DFPT permittivity and Born charges with their ground state (12 atoms, 16 k-points, further k-points of its own for the field's response, spin-polarised): 1.8 min on 32 vCPUs (AMD EPYC).", "PBEsol single point, 2 runs (12 atoms, spin-polarised): 9 s (32 k-points) and 15 s (128 k-points) on 4 vCPUs (Intel Xeon).", "PBEsol relaxation (12 atoms, 32 k-points, spin-polarised, 6 steps): 14 s on 4 vCPUs (Intel Xeon).", "PBEsol single point with band energies (12 atoms, 128 k-points, bands at 51 k-points, spin-polarised): 9 s on 16 vCPUs (AMD EPYC).", "PBEsol single point with band energies (12 atoms, 128 k-points, bands at 23 k-points, spin-polarised): 23 s on 4 vCPUs (AMD EPYC).", "PBEsol DFPT Γ-point phonons, permittivity and Born charges with their ground state (12 atoms, 75 k-points, further k-points of its own for the field's response, spin-polarised): 50 s on 16 vCPUs (AMD EPYC).", "Together these used 2.3 vCPU-hours."]}}